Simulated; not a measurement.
{"formula": "Ta4Nb3Re", "space_group": "P4/mmm", "property": "plasma frequency and Fermi velocity", "method": {"name": "r²SCAN", "program": "The DFT code and BoltzTraP2 26.3.1", "known_error": "In our tests on 28 metals, its plasma frequencies missed the measured ones by 13% in the median and were mostly too high, most of all in the magnets Fe and FeSn, at 1.7 and 2.6 times the measured."}, "notes": ["BoltzTraP2 interpolated the bands from 900 irreducible k-points. The sums over the Fermi surface are at 300 K, without spin–orbit coupling. The plasma frequency is Drude's, unscreened. All electrons are taken to have one mean free path λ, which isn't calculated. Correlations that make electrons heavier are left out."], "structure": {"cell": {"a": 3.25, "c": 13.261}, "sites": [["Ta", "2g", 0, 0, 0.1277], ["Ta", "2g", 0, 0, 0.3823], ["Nb", "1c", 0.5, 0.5, 0], ["Nb", "2h", 0.5, 0.5, 0.2524], ["Re", "1d", 0.5, 0.5, 0.5]], "relaxed_in": "r²SCAN", "starting_structure": "a calculated one from the Alexandria database"}, "values": {"plasma_frequency_eV": 6.95, "rms_fermi_velocity_1e5_m_per_s": 5.74, "resistivity_times_mean_free_path_1e-16_ohm_m2": 6.18, "lowest_plasma_frequency_eV": 5.06, "highest_plasma_frequency_eV": 7.73, "resistivity_times_mean_free_path_along_best_axis_1e-16_ohm_m2": 4.98, "resistivity_times_mean_free_path_along_worst_axis_1e-16_ohm_m2": 11.9}, "ground_state": {"method": "r²SCAN", "program": "dft", "energy_above_hull_meV_per_atom": 24, "magnetic_order": "none"}, "notes_on_the_results": {"notes": ["The plasma frequency is 7.73 eV in the ab plane and 5.06 along c, with a root mean square of 6.95. On their own k-mesh, these sums have 0.98 states per eV and atom at the Fermi level.", "The resistivity times λ is 4.98 × 10⁻¹⁶ Ω m² in the ab plane and 11.9 along c, with a harmonic mean of 6.18."]}, "run_times": {"this_property": ["r²SCAN single point with band energies, 2 runs (8 atoms, 288 k-points): 21 s (bands at 70 k-points) and 25 s (bands at 156 k-points) on 4 vCPUs (Intel Xeon).", "r²SCAN single point with band energies, 5 runs (8 atoms, 288 k-points): from 11 s (bands at 320 k-points) to 26 s (bands at 900 k-points) on 16 vCPUs (Intel Xeon), summing to 85 s.", "BoltzTraP2, band interpolation and Boltzmann transport, 4 runs (8 atoms, 9 bands): from 9 s (70 irreducible k-points) to 12 s (900 irreducible k-points) on 4 vCPUs (Intel Xeon), summing to 43 s.", "Together these used 29 vCPU-minutes."]}}